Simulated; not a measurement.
{"formula": "TaNi9Sb2", "space_group": "P4/mmm", "property": "orbital make-up of the electronic states", "method": {"name": "r²SCAN, with Löwdin's projections of the states", "program": "our DFT code", "known_error": "In our tests on 61 crystals, our DFT code and VASP agreed within 0.05 eV on a centre and 1 point on a share nine times in ten, but another choice of orbitals often changes a share by 10 to 60% of itself, and typically moves a centre by 0.1 eV, or by 0.3 for an early metal's d and 0.7 for a metal's p."}, "notes": ["Our DFT code projects the states on free atoms' orbitals, made orthogonal by Löwdin's method, and our own script averages over energy, so counts and shares are approximate.", "A shell's centre is the mean energy of the middle 80% of its filled states, over all its element's atoms, and its marks are the means around their 10% and 90% points. Its count includes its share of the bonds, so a formally empty shell has one too.", "Energies are from the Fermi level, and states are counted down to −12 eV, or −17 for Ta 5d, Sb 5s and Sb 5p. A shell may have gaps between its marks, so its centre is a mean and needn't be a level. Weight in a distant band can pull a mark far out, and the centre too.", "Densities of states are of both spins, and are converged to about 5%, except beside narrow peaks and in dips. Those at the Fermi level are averaged over about 0.1 eV, so beside a steep edge they take in its tail.", "The rest of the states lies in shells that aren't named, such as most elements' outer s, or in no orbital, as between the atoms. Most metals' empty p shells aren't projected on, so their neighbours' counts and shares take in part of that weight.", "These states are calculated without spin–orbit coupling, which would split Sb 5p and Ta 5d."], "caution": "The crystal's structure or ground state is in some doubt; see the notes after the results.", "values": {"filled_shells": {"Ta 5d": {"electrons_per_atom": 4.1, "centre_eV": -3.82, "lower_mark_eV": -5.6, "upper_mark_eV": -1.7}, "Ni 3d": {"electrons_per_atom": 8.9, "centre_eV": -2.26, "lower_mark_eV": -4.1, "upper_mark_eV": -0.9}, "Sb 5s": {"electrons_per_atom": 1.6, "centre_eV": -11.12, "lower_mark_eV": -12.8, "upper_mark_eV": -4.9}, "Sb 5p": {"electrons_per_atom": 3.6, "centre_eV": -5.39, "lower_mark_eV": -7.6, "upper_mark_eV": -1.9}}, "states_at_the_fermi_level_per_eV_per_atom": 0.46, "mean_states_per_eV_per_atom_in_ranges_from_the_fermi_level": {"−1.5 to 0 eV": 1.27, "−0.3 to 0 eV": 0.54, "0 to 0.3 eV": 0.62, "0 to 1.5 eV": 0.58}, "shares_at_the_fermi_level_percent": {"Ni 3d": 74, "Sb 5p": 14, "Ta 5d": 5, "the rest": 6}, "states_at_the_fermi_level_per_eV_per_atom_of_its_element": {"Ta 5d": 0.26, "Ni 3d": 0.45, "Sb 5s": 0.012, "Sb 5p": 0.39}}, "structure": {"cell": {"a": 3.668, "c": 11.089}, "sites": [["Ta", "1a", 0, 0, 0], ["Ni", "1c", 0.5, 0.5, 0], ["Ni", "2e", 0, 0.5, 0.5], ["Ni", "2h", 0.5, 0.5, 0.3288], ["Ni", "4i", 0, 0.5, 0.1593], ["Sb", "2g", 0, 0, 0.333]], "relaxed_in": "r²SCAN", "starting_structure": "a calculated one from the Alexandria database"}, "ground_state": {"method": "r²SCAN", "program": "our DFT code", "energy_above_hull_meV_per_atom": 30, "magnetic_order": "antiferromagnetic", "kind_of_order_is_decided_in_this_method": false}, "notes_on_the_results": {"notes": ["Within 1.5 eV of the Fermi level the density of states, per eV and atom and averaged over about 0.1 eV, is highest (2.89) at the lower end of that range. Within 1.5 eV of the Fermi level it is lowest (0.43) at +1.30 eV.", "The remaining notes are on the crystal's structure and ground state.", "The magnetic order is undecided, since the lowest states are too close to rank with confidence. DFT often gives a metal weak moments that the real one lacks, so this one's may not be real."]}, "run_times": {"this_property": ["Our DFT code, r²SCAN single point with density of states (24 atoms, 300 k-points, 972-point k-mesh for the density of states, spin-polarised): 1.9 min on 16 vCPUs (AMD EPYC)."]}}